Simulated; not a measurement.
{"formula": "Cs2Ni3S4", "space_group": "P6_3/mmc", "property": "point defect", "of": {"defect": "Cl on S's site", "site": ["S", "4e", 0, 0, 0.1548]}, "method": {"name": "DD-RSH-CAM supercell at one k-point, with the atoms held where r²SCAN+rVV10 left them after a search in PBEsol, and corrected for its size", "program": "VASP 6.6.1, with our DFT code for the band gap and the permittivities, and pydefect 0.10.1 for the correction", "known_error": "Seventeen donors' levels were 0.19 eV from measured ones on average, but the six deeper than 0.1 eV were 0.4 off and the worst 1.7."}, "notes": ["Charges from +1 to −3 were calculated, in a supercell of 54 atoms whose images lie 10.1 Å apart. There, at one mean-value k-point, away from Γ, VASP relaxed 15 defect structures with PBEsol, and then, with r²SCAN+rVV10, the best at each charge that the defect held. A relaxation stops, often at its first step in the second functional, once it is predicted to gain under 4 meV more in the first or 8 meV in the second, and that gain is counted. One that runs out of steps may have up to 50 meV left. The size correction (after Kumagai and Oba) uses a static permittivity of 6.4 to 8.9 by axis. Of two sites it is on the one that is lowest at a charge of +1, by 0.01 eV in PBEsol. Its other charges were started only there, and on another site its levels may differ.", "VASP then ran DD-RSH-CAM on four of the defect's structures and on the perfect cell, with the atoms held. Those are the states that were stable in r²SCAN or might become so, and the hybrid hasn't tested any other charge. The valence-band top is the perfect cell's highest level, moved by r²SCAN's step from its k-point to the true top, and the gap of 4.3 eV is DD-RSH-CAM's by our DFT code. DD-RSH-CAM's share of exact exchange falls from 100% at short range to 16% at long range, which is the inverse of the crystal's electronic permittivity, and is half way between at 0.4 Å. Where a band edge is made of d levels whose shell isn't full, DD-RSH-CAM's gap can be far too wide: by 1 to 3 eV in the monoxides from MnO to NiO (Liu et al., 2020, J. Phys.: Condens. Matter 32, 015502). In our tests it is 0.7 eV too wide in TiO₂, whose shell is empty, and in LiCoO₂, whose cobalt has no moment, it is 6.5 eV where HSE06 gives 4.2.", "Only the nearest neighbours are listed, so longer bonds may be left out.", "The remaining notes are on the crystal's structure and ground state.", "The gap in r²SCAN+rVV10 is typically 20 to 30% too narrow, by our tests."], "caution": "Some of these results are doubtful; see the notes after them.", "structure": {"cell": {"a": 5.81, "c": 14.951}, "sites": [["Cs", "4f", "1/3", "2/3", 0.0877], ["Ni", "6h", 0.8337, 0.6674, 0.25], ["S", "4e", 0, 0, 0.1548], ["S", "4f", "1/3", "2/3", 0.6548]], "relaxed_in": "r²SCAN+rVV10", "starting_structure": "a calculated one from the Materials Project"}, "values": {"host_band_gap_eV": 4.29, "stable_charges": null, "transition_levels": null}, "ground_state": {"method": "r²SCAN+rVV10", "program": "our DFT code", "energy_above_hull_meV_per_atom": 0, "magnetic_order": "none"}, "notes_on_the_results": {"notes": ["A charge of −2 isn't counted, since in r²SCAN the last carrier at −2 lies on the host, and is repelled by the defect.", "As the Fermi level rises through the gap, the defect's charge seems to go from 0 to −2. (0/−2) isn't settled: at a charge of −1, a further hole may well be held like the one before it, but this method can't show by how much. Whatever that state's energy, the charges 0 and −2 cross 2.97 eV above the valence-band top and 1.31 eV below the conduction-band bottom. The charge of 0 may not be stable at all, since the state at a charge of −1 may lie lower. No positive state was found to be stable in the gap.", "Counting from the valence-band top, the study from r²SCAN+rVV10's energies, in HSE06's gap of 2.4 eV, has (+1/0) at 1.05 eV; (0/−1) at 1.59 eV; (−1/−2) at 2.16 eV. That puts (+1/0) 1.33 eV, (0/−1) 0.79 eV and (−1/−2) 0.22 eV below HSE06's conduction-band bottom. Not all of that study's levels are settled.", "At a charge of 0, with one unpaired electron and 62% of the atoms' spin on one Ni, it has 3 Ni at 2.35 to 2.86 Å and 1 Cs at 3.34 Å, where S had 3 Ni at 2.20 Å and 1 Cs at 3.50 Å, and lies 0.5 Å off the site. At a charge of −2, with one unpaired electron and 81% of the atoms' spin on three Ni, it has 4 S at 3.20 to 3.72 Å, 6 Cs at 3.41 to 3.76 Å and 3 Ni at 3.69 to 3.73 Å, where S had 3 Ni at 2.20 Å, 3 S at 3.35 Å and 3 Cs at 3.50 Å, and lies 1.6 Å off the site.", "At a charge of 0, DD-RSH-CAM leaves a force of 1.3 eV/Å, net of any in the perfect cell, on an atom, so that state might gain up to some tenths of an eV by relaxing.", "These further numbers aren't settled. By DD-RSH-CAM's own states, at +1, 0, −1 and −2, (−1/−2) lies 1.64 eV inside the valence band.", "Another form of this crystal is 3 meV per atom lower, so this one may be unstable to a distortion that this supercell can't hold."]}, "run_times": {"this_property": ["Our DFT code, r²SCAN DFPT permittivity and Born charges with their ground state (18 atoms, 81 k-points, further k-points of its own for the field's response): 18 s on 16 vCPUs (AMD EPYC).", "Our DFT code, RPA@r²SCAN dielectric matrix at one q-point with its ground state (18 atoms, 4 k-points, 1,823 empty bands, 150 eV screening cutoff): 68 s on 16 vCPUs (AMD EPYC).", "Our DFT code, DD-RSH-CAM single point (18 atoms, 50 k-points): 2.5 min on 16 vCPUs (AMD EPYC).", "Our DFT code, DD-RSH-CAM's screened stand-in single point with band energies (18 atoms, 50 k-points, bands at 3 k-points): 4.3 min on 16 vCPUs (AMD EPYC).", "Our DFT code, r²SCAN single point, 2 runs (18 atoms): 14 s (32 k-points) and 19 s (147 k-points) on 4 vCPUs (AMD EPYC).", "Our DFT code, r²SCAN single point with band energies, 3 runs (18 atoms, 32 k-points): from 10 s (bands at 33 k-points) to 11 s (bands at 42 k-points) on 16 vCPUs (AMD EPYC), summing to 31 s.", "Our DFT code, HSE06 single point with band energies (18 atoms, 50 k-points, bands at 3 k-points): 3.4 min on 16 vCPUs (AMD EPYC).", "Our DFT code, r²SCAN single point with band energies (18 atoms, 50 k-points, bands at 4 k-points): 12 s on 4 vCPUs (AMD EPYC).", "Our DFT code, r²SCAN DFPT Γ-point phonons, permittivity and Born charges with their ground state (18 atoms, 81 k-points, further k-points of its own for the field's response): 85 s on 16 vCPUs (AMD EPYC).", "pydefect, finite-size charge corrections, 18 runs: 2 to 3 s each on 4 vCPUs, summing to 42 s.", "Its runs, timed or not, include those on the perfect crystal, and the semilocal search for the defect's structures."]}}